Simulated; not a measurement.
{"formula": "Ca3Fe2Si3O12", "space_group": "Ia-3d", "property": "band gap", "method": {"name": "HSE06, without phonons or spin–orbit coupling", "program": "dft", "known_error": "In our tests on 44 magnetic insulators of 3d metals, HSE06 missed the measured gap, mostly an edge of absorption, by 0.7 eV on average, and was usually too wide."}, "notes": ["Whether the gap is direct is judged in the zone of the magnetic cell, which is twice as large as the crystal's primitive cell and folds its bands.", "Excitations within a partly filled d shell can absorb light far below this gap.", "The remaining notes are on the crystal's structure and ground state.", "r²SCAN+U can choose the wrong magnetic order, or give one to a crystal that really has none."], "values": {"band_gap_eV": 3.93, "gap_type": "indirect", "least_direct_gap_eV": 3.97, "sizes_of_the_largest_moments_within_atomic_spheres_μB": {"Fe": 4.11}}, "structure": {"cell": {"a": 12.071}, "sites": [["Ca", "24c", 0.125, 0, 0.25], ["Fe", "16a", 0, 0, 0], ["Si", "24d", 0.375, 0, 0.25], ["O", "96h", 0.0395, 0.049, 0.6558]], "relaxed_in": "r²SCAN+U (U = 2.5 eV on Fe)", "starting_structure": "a measured one from the Crystallography Open Database"}, "ground_state": {"method": "r²SCAN+U", "program": "dft", "energy_above_hull_meV_per_atom": 0, "band_gap_eV": 2.85, "magnetic_order": "antiferromagnetic"}, "run_times": {"this_property": ["HSE06 single point with band energies (160 atoms, 4 k-points, bands at 1 k-point, spin-polarised): 3.6 min on 32 vCPUs (AMD EPYC)."]}}